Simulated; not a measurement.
{"formula": "Ag2Cr2TiSe6", "space_group": "P-31m", "property": "refractive index and optical absorption", "method": {"name": "r²SCAN by independent particles, moved to HSE06's gap, without excitons, local fields, phonons or spin–orbit coupling", "program": "dft", "known_error": "We have no test on magnets, and in our tests on 54 other crystals with direct gaps over 1.2 eV, it missed the refractive index measured below the gap by 3% on average."}, "notes": ["In a magnet one shift for all transitions is crude, and those within an ion's own shell, which colour many such crystals, are missing.", "HSE06 can open a false gap in a magnetic chalcogenide, pnictide or intermetallic compound of V, Cr, Fe, Co or Ni that is really a metal, or make a real gap far too wide: in one of our tests three times the measured one.", "The onsets share the error of HSE06's gap. In our tests on 44 magnetic insulators of 3d metals, HSE06 missed the measured gap, mostly an edge of absorption, by 0.7 eV on average, and was usually too wide.", "The remaining notes are on the crystal's structure and ground state.", "r²SCAN can choose the wrong magnetic order, or give one to a crystal that really has none."], "caution": "The crystal's structure or ground state is in some doubt; see the notes after the results.", "values": {"refractive_index_at_long_wavelengths": 3.6, "electronic_permittivity": 13.0, "refractive_index_at_589_nm": 3.92, "refractive_index_at_589_nm_by_polarisation": {"across c": 3.97, "along c": 3.9}, "birefringence_at_long_wavelengths": 0.276, "birefringence_at_589_nm": 0.068, "abbe_number": null, "onset_of_direct_absorption_at_1_per_μm_eV": 1.29, "onset_above_band_gap_eV": 0.33, "onset_of_direct_absorption_at_10_per_μm_eV": 1.45, "direct_absorption_at_589_nm_per_μm": 38, "efficiency_of_an_ideal_solar_cell_0.5_μm_thick_by_direct_absorption_percent": 22.9}, "structure": {"cell": {"a": 6.365, "c": 6.62}, "sites": [["Ag", "2c", "1/3", "2/3", 0], ["Cr", "2d", "1/3", "2/3", 0.5], ["Ti", "1b", 0, 0, 0.5], ["Se", "6k", 0.3323, 0, 0.2826]], "relaxed_in": "r²SCAN", "starting_structure": "a calculated one from the Alexandria database"}, "ground_state": {"method": "r²SCAN", "program": "dft", "energy_above_hull_meV_per_atom": 15, "magnetic_order": "antiferromagnetic"}, "notes_on_the_results": {"notes": ["Every transition is moved up by 0.55 eV, which makes the least direct gap 1.16 eV, as in HSE06. The band gap in HSE06 is 0.97 eV, and without phonons nothing is absorbed between the two.", "The transition across r²SCAN's least direct gap is weak: its Kane energy 2|p|²/m is 0.03 eV, as a mean over polarisations (0.04 across c and 0.00 along c). That is summed over the 2 transitions within about 0.03 eV of the lowest. The first transition at that point whose mean Kane energy is 1 eV or more lies 0.15 eV higher.", "The polarisations' onsets lie close together: their spread, from where one reaches 1 per μm to where all do, is 0.07 eV.", "Up to 8 eV, the mean ε₂, smoothed by 0.1 eV, has a peak of 12 at 2.5 eV.", "Light of 589 nm lies above the direct gap, so the index there is the real part of a complex one, which we haven't tested and which can change fast with the wavelength. The mean index doesn't rise from 656 nm to 486, where it is 3.77 and 3.35, so it has no Abbe number.", "Sunlight (AM1.5G) offers 50.1 mA/cm² above the band gap of 0.97 eV, of which a film 500 nm thick on a mirror, with no reflection at its front, absorbs 37.2 by direct transitions. With only the radiative loss of a perfect absorber with that gap, a film's efficiency would be 22.9%.", "The remaining notes are on the crystal's structure and ground state.", "The crystal's relaxation moved far from the starting structure.", "The crystal's relaxation began in space group C2/m with 11 atoms in the primitive cell, and ended within 0.03 Å of the higher symmetry of space group P-31m.", "Without a U, the gap in r²SCAN of a compound with moments on an open d shell can be several times too narrow."]}, "run_times": {"this_property": ["HSE06 single point with band energies, 2 runs (22 atoms, 24 k-points, bands at 4 k-points, spin-polarised): 86 s to 2.4 min each on 32 vCPUs (AMD EPYC).", "PBEsol+U single point, 6 runs (22 atoms, 9 k-points, spin-polarised): 17 to 30 s each on 4 vCPUs (AMD EPYC), summing to 2.4 min.", "PBEsol+U search for the lowest filling of the orbitals (22 atoms, 9 k-points, spin-polarised, light settings): 15 s on 4 vCPUs (AMD EPYC).", "r²SCAN single point with independent-particle optics (22 atoms, 96 k-points, 24-point k-mesh for the optics, 292 bands, k·p interpolation between the k-points, spin-polarised): 92 s on 16 vCPUs (AMD EPYC).", "r²SCAN single point with independent-particle optics (22 atoms, 96 k-points, 1 k-point for the optics, 62 empty bands, spin-polarised): 72 s on 16 vCPUs (AMD EPYC).", "Together these used 2.9 vCPU-hours."]}}